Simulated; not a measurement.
{"formula": "K4Pr3NpS8", "space_group": "R-3m", "property": "refractive index and optical absorption", "method": {"name": "r²SCAN+rVV10 by independent particles, moved to HSE06's gap, without excitons, local fields, phonons or spin–orbit coupling", "program": "our DFT code", "known_error": "We have no test on magnets or with 4f electrons held in the core, and in our tests on 54 other crystals with direct gaps over 1.2 eV, it missed the refractive index measured below the gap by 3% on average."}, "notes": ["Spin–orbit coupling, which is left out, splits a partly filled f shell, and may change the gap and this spectrum markedly.", "The onsets share the error of HSE06's gap. We have no test on such magnets, and in our tests on four magnetic dioxides of actinides HSE06 missed the measured gap by 0.3 eV on average.", "The remaining notes are on the crystal's structure and ground state.", "Pr is calculated as trivalent, with its 4f electrons held in the core, so their moment and levels are left out. Its PAW file is pslibrary's, regenerated with an added f projector that was set by agreement with VASP.", "A partly filled 5f shell has several states in r²SCAN, and a calculation can end in one that is up to 0.1 eV per atom above the lowest, with another gap and another ranking of the magnetic orders.", "The ground state's moments on neptunium are the spins alone, without the orbital moments that spin–orbit coupling brings. The real moments on neptunium, and their order, may be quite different, or they may vanish.", "r²SCAN puts the filled 5f levels of neptunium too high and the empty ones too low, so the real gap may be much wider than r²SCAN's.", "With spin–orbit coupling a gap in r²SCAN+rVV10 is usually too narrow, so it needn't be nearer the real one than the gap without.", "The ground state's values with spin–orbit coupling are our DFT code's without it, plus the changes that VASP finds in r²SCAN, since our DFT code can't add it with our PAW files that hold 4f electrons in the core.", "r²SCAN+rVV10 can choose the wrong magnetic order, or give one to a crystal that really has none."], "caution": "Some of these results are doubtful; see the notes after them.", "structure": {"cell": {"a": 8.386, "c": 21.843}, "sites": [["K", "3a", 0, 0, 0], ["K", "9e", 0.5, 0, 0], ["Pr", "9d", 0.5, 0, 0.5], ["Np", "3b", 0, 0, 0.5], ["S", "6c", 0, 0, 0.2378], ["S", "18h", 0.1648, 0.8352, 0.5702]], "relaxed_in": "r²SCAN+rVV10", "starting_structure": "a calculated one from the Alexandria database"}, "values": {"refractive_index_at_long_wavelengths": 2.21, "electronic_permittivity": 4.87, "refractive_index_at_589_nm": 2.42, "refractive_index_at_589_nm_by_polarisation": {"across c": 2.55, "along c": 2.15}, "birefringence_at_long_wavelengths": 0.204, "birefringence_at_589_nm": 0.397, "abbe_number": null, "onset_of_direct_absorption_at_1_per_μm_eV": 1.88, "onset_above_band_gap_eV": 0.06, "onset_of_direct_absorption_at_10_per_μm_eV": 3.12, "direct_absorption_at_589_nm_per_μm": 3.2, "efficiency_of_an_ideal_solar_cell_0.5_μm_thick_by_direct_absorption_percent": 24.0}, "ground_state": {"method": "r²SCAN+rVV10", "program": "our DFT code", "energy_above_hull_meV_per_atom": 0, "magnetic_order_without_4f_moments": "ferromagnetic", "kind_of_order_is_decided_in_this_method": false}, "notes_on_the_results": {"notes": ["Every transition is moved up by 0.92 eV, which makes the least direct gap 1.82 eV, as in HSE06. That is also its band gap. The calculated cell is nearly 4 copies of a smaller one, whose bands it folds together, so the least direct gap here may be an indirect gap of that smaller cell.", "The transition across r²SCAN+rVV10's least direct gap, at Γ in this cell's folded zone, is weak: its Kane energy 2|p|²/m is 0.38 eV, as a mean over polarisations (0.57 across c and 0.00 along c). That is summed over the 2 transitions within about 0.03 eV of the lowest. The first transition at that point whose mean Kane energy is 1 eV or more lies 1.27 eV higher.", "Some polarisation reaches 1 per μm at 1.86 eV, and at 3.81 eV all of them do, a spread of 1.95 eV. By axis, it is first reached at 1.86 eV across c and 3.81 eV along c.", "Up to 9 eV, the mean ε₂, smoothed by 0.1 eV, has peaks of 1.2 at 2.8 eV, 5.0 at 5.0 eV and 7.8 at 7.6 eV.", "Light of 589 nm lies above the direct gap, so the index there is the real part of a complex one, which we haven't tested and which can change fast with the wavelength. The mean index doesn't rise from 656 nm to 486, where it is 2.42 and 2.33, so it has no Abbe number.", "Sunlight (AM1.5G) offers 19.1 mA/cm² above the band gap of 1.82 eV, of which a film 500 nm thick on a mirror, with no reflection at its front, absorbs 17.2. With only the radiative loss of a perfect absorber with that gap, a film's efficiency would be 24.0%. That is as uncertain as the absorption near the edge.", "The shift exceeds the gap that it corrects, so the strength of the absorption near the edge is uncertain. Where that absorption is strong, the index is uncertain too, even at long wavelengths. In a magnet one shift for all transitions is crude, and those within an ion's own shell, which colour many such crystals, are missing. With Np, spin–orbit coupling could lower the edge by anything from almost nothing to about 1.2 eV, and no value from this spectrum is corrected for that. If p, d or f levels of Np form a band edge, spin–orbit coupling mixes them, which can brighten a weak or forbidden transition, though not one that parity forbids, and can shrink the spread between polarisations. The 4f electrons of Pr are held in the core, so every transition from or to them is missing, and the real crystal can absorb light below these onsets. r²SCAN+rVV10 misplaces the f levels of Np, so the transitions from or to them are unreliable.", "The remaining notes are on the crystal's structure and ground state.", "The magnetic order is undecided, since the lowest states are too close to rank with confidence.", "The gap depends on the order: in r²SCAN+rVV10 and on the same k-points, another state, with opposed spins and no net moment, has a gap that is 0.08 eV wider.", "The ground state's band edges weren't searched for again with spin–orbit coupling, so its gap with that may be too wide."]}, "run_times": {"this_property": ["Our DFT code, HSE06 single point with band energies, 2 runs (16 atoms, 16 k-points, bands at 2 k-points, spin-polarised): 3.3 to 7.8 min each on 16 vCPUs (Intel Xeon).", "Our DFT code, PBEsol+U single point, 2 runs (16 atoms, 9 k-points, spin-polarised): 7 s to 2.3 min each on 4 vCPUs.", "Our DFT code, PBEsol+U search for the lowest filling of the orbitals (16 atoms, 9 k-points, spin-polarised, light settings): 25 s on 4 vCPUs (Intel Xeon).", "Our DFT code, r²SCAN+rVV10 single point with independent-particle optics, 2 runs (16 atoms, 98 k-points, spin-polarised): 1.9 min (1 k-point for the optics, 52 empty bands) and 2.5 min (106 empty bands, k·p interpolation between the k-points) on 16 vCPUs.", "Together these used 4.3 vCPU-hours."]}}